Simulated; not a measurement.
{"material": "amorphous Ho₀.₇Ga₀.₃O₁.₅ on 4H-SiC", "family": "amorphous insulators on GaN and silicon carbide", "design": {"channel": "4H-SiC", "host": "Ho", "guest": "Ga", "share": 0.3, "nitrogen": 0}, "what": "one periodic stack of amorphous Ho₀.₇Ga₀.₃O₁.₅ and 4H-SiC(0001), with two interfaces", "formula": "Ga12Ho28C120H24O72Si120", "method": "Quenched from the melt with the learned potential PET-MAD, and partly relaxed in r²SCAN (our DFT code) with the channel's inner planes held. The barriers use this stack's line-up, HSE06 edges for the channel, and dielectric-dependent PBE0 edges for the vibrating glass. The channel is two mirrored halves, whose backs are capped with hydrogen and face each other across a gap.", "check_against_measurements": {"summary": "Barriers for holes were compared with 18 photoemission values from three groups, mostly of simple oxides on GaN. A change of insulator within one group's values was 0.63 eV off, against 1.03 eV for predicting no change, but among the metal oxides alone it was hardly better than predicting no change. Barriers for electrons failed the same check (1.6 eV off, no better than no change), and oxynitrides, the interface's own dipole and the other properties are unchecked.", "properties": {"barrier for holes": {"bar": "missed, with an error in a change of 0.63 eV, where 0.5 was allowed and predicting no change gives 1.03", "least_change_taken_as_resolved": "0.65 eV"}}, "failed": {"barrier for electrons": "an error in a change of 1.63 eV, against a bar of 0.50 and 1.60 for predicting no change"}}, "known_limit": "Against 12 measured cases on GaN and SiC, ten of this method's conduction edges were within about 0.8 eV, as often high as low. MgO's was about 3 eV too low, and that of an oxide of Al and Ti 1.5 eV too high. So a change in the barrier for electrons between insulators was no better than predicting none. Where our DFT code holds a lanthanide's 4f shell in the core, it uses pslibrary's PAW files with an added f projector. That projector was set by agreement with VASP, so a repeat in VASP isn't wholly independent.", "caveats": ["The learned potential treated Ho as Y. DFT has Ho with its 4f shell in the core, so the edges leave out any 4f levels.", "By our own rule, a cell is partly crystallised if its cations' strongest Bragg peak is over half a perfect crystal's. Glassy ones have 0.15 to 0.4 of it, and some lie between.", "The hybrid's gaps of these glasses can miss those of real films by about 2 eV either way. Silica's is 9.9 eV against a measured 8.9 (Afanas'ev and Stesmans, 2000), and MgO's barriers on GaN are 2.3 eV for holes and 0.1 for electrons, against a measured 1.2 and 2.8 (Supardan and colleagues, 2019)."], "quench_ps": 13.8, "partly_crystallised": false, "strongest_bragg_peak_of_the_cations": 0.214, "barriers_ev": {"electrons": -0.016, "holes": 2.249}, "r2scan_gap_at_one_k_point_ev": 2.2, "largest_force_left_ev_angstrom": 0.076, "structure_from_learned_potential": {"lattice_angstrom": [[9.228, 5.328, 0.0], [-9.228, 5.328, 0.0], [0.0, 0.0, 46.737]], "sites_fractional": [["Si", 0.0002, 0.5037, 0.5858], ["Si", 0.1694, 0.8359, 0.5888], ["Si", 0.0038, 0.0065, 0.5872], ["Si", 0.1698, 0.3392, 0.5832], ["Si", 0.3404, 0.676, 0.5847], ["Si", 0.3357, 0.1719, 0.5848], ["Si", 0.5046, 0.507, 0.5861], ["Si", 0.6671, 0.8357, 0.5866], ["Si", 0.5059, 0.006, 0.5878], ["Si", 0.6649, 0.3361, 0.5876], ["Si", 0.8343, 0.6722, 0.5889], ["Si", 0.8394, 0.1706, 0.5856], ["C", 0.1686, 0.6705, 0.5732], ["C", 0.3357, 0.0019, 0.5738], ["C", 0.1672, 0.1705, 0.572], ["C", 0.3376, 0.5062, 0.5724], ["C", 0.5043, 0.84, 0.5724], ["C", 0.5026, 0.3391, 0.5725], ["C", 0.6706, 0.6713, 0.573], ["C", 0.8357, 0.0019, 0.5733], ["C", 0.6711, 0.1722, 0.5736], ["C", 0.8334, 0.5044, 0.5744], ["C", 0.0027, 0.8374, 0.5749], ["C", 0.0022, 0.3386, 0.5717], ["Si", 0.1668, 0.6677, 0.5326], ["Si", 0.3336, 0.9996, 0.5331], ["Si", 0.1662, 0.1667, 0.532], ["Si", 0.3344, 0.5011, 0.532], ["Si", 0.5008, 0.8348, 0.5323], ["Si", 0.5009, 0.3345, 0.5324], ["Si", 0.6678, 0.6674, 0.5327], ["Si", 0.8336, 0.9998, 0.5327], ["Si", 0.6671, 0.1675, 0.533], ["Si", 0.8329, 0.5009, 0.5332], ["Si", 0.0003, 0.8339, 0.5335], ["Si", 0.9999, 0.3342, 0.5318], ["C", 0.1667, 0.5, 0.5191], ["C", 0.3333, 0.8333, 0.5191], ["C", 0.1667, 1.0, 0.5191], ["C", 0.3333, 0.3333, 0.5191], ["C", 0.5, 0.6667, 0.5191], ["C", 0.5, 0.1667, 0.5191], ["C", 0.6667, 0.5, 0.5191], ["C", 0.8333, 0.8333, 0.5191], ["C", 0.6667, 1.0, 0.5191], ["C", 0.8333, 0.3333, 0.5191], ["C", 0.0, 0.6667, 0.5191], ["C", 0.0, 0.1667, 0.5191], ["Si", 0.1667, 0.5, 0.4786], ["Si", 0.3333, 0.8333, 0.4786], ["Si", 0.1667, 1.0, 0.4786], ["Si", 0.3333, 0.3333, 0.4786], ["Si", 0.5, 0.6667, 0.4786], ["Si", 0.5, 0.1667, 0.4786], ["Si", 0.6667, 0.5, 0.4786], ["Si", 0.8333, 0.8333, 0.4786], ["Si", 0.6667, 1.0, 0.4786], ["Si", 0.8333, 0.3333, 0.4786], ["Si", 0.0, 0.6667, 0.4786], ["Si", 0.0, 0.1667, 0.4786], ["C", 0.1667, 0.6667, 0.4651], ["C", 0.3333, 0.0, 0.4651], ["C", 0.1667, 0.1667, 0.4651], ["C", 0.3333, 0.5, 0.4651], ["C", 0.5, 0.8333, 0.4651], ["C", 0.5, 0.3333, 0.4651], ["C", 0.6667, 0.6667, 0.4651], ["C", 0.8333, 0.0, 0.4651], ["C", 0.6667, 0.1667, 0.4651], ["C", 0.8333, 0.5, 0.4651], ["C", 0.0, 0.8333, 0.4651], ["C", 0.0, 0.3333, 0.4651], ["Si", 0.1667, 0.6667, 0.4247], ["Si", 0.3333, 0.0, 0.4247], ["Si", 0.1667, 0.1667, 0.4247], ["Si", 0.3333, 0.5, 0.4247], ["Si", 0.5, 0.8333, 0.4247], ["Si", 0.5, 0.3333, 0.4247], ["Si", 0.6667, 0.6667, 0.4247], ["Si", 0.8333, 0.0, 0.4247], ["Si", 0.6667, 0.1667, 0.4247], ["Si", 0.8333, 0.5, 0.4247], ["Si", 0.0, 0.8333, 0.4247], ["Si", 0.0, 0.3333, 0.4247], ["C", 1.0, 0.5, 0.4114], ["C", 0.1667, 0.8333, 0.4114], ["C", 0.0, 0.0, 0.4114], ["C", 0.1667, 0.3333, 0.4114], ["C", 0.3333, 0.6667, 0.4114], ["C", 0.3333, 0.1667, 0.4114], ["C", 0.5, 0.5, 0.4114], ["C", 0.6667, 0.8333, 0.4114], ["C", 0.5, 1.0, 0.4114], ["C", 0.6667, 0.3333, 0.4114], ["C", 0.8333, 0.6667, 0.4114], ["C", 0.8333, 0.1667, 0.4114], ["Si", 1.0, 0.5, 0.3709], ["Si", 0.1667, 0.8333, 0.3709], ["Si", 0.0, 0.0, 0.3709], ["Si", 0.1667, 0.3333, 0.3709], ["Si", 0.3333, 0.6667, 0.3709], ["Si", 0.3333, 0.1667, 0.3709], ["Si", 0.5, 0.5, 0.3709], ["Si", 0.6667, 0.8333, 0.3709], ["Si", 0.5, 1.0, 0.3709], ["Si", 0.6667, 0.3333, 0.3709], ["Si", 0.8333, 0.6667, 0.3709], ["Si", 0.8333, 0.1667, 0.3709], ["C", 0.1667, 0.6667, 0.3574], ["C", 0.3333, 0.0, 0.3574], ["C", 0.1667, 0.1667, 0.3574], ["C", 0.3333, 0.5, 0.3574], ["C", 0.5, 0.8333, 0.3574], ["C", 0.5, 0.3333, 0.3574], ["C", 0.6667, 0.6667, 0.3574], ["C", 0.8333, 0.0, 0.3574], ["C", 0.6667, 0.1667, 0.3574], ["C", 0.8333, 0.5, 0.3574], ["C", 0.0, 0.8333, 0.3574], ["C", 0.0, 0.3333, 0.3574], ["H", 0.1667, 0.6667, 0.3345], ["H", 0.3333, 0.0, 0.3345], ["H", 0.1667, 0.1667, 0.3345], ["H", 0.3333, 0.5, 0.3345], ["H", 0.5, 0.8333, 0.3345], ["H", 0.5, 0.3333, 0.3345], ["H", 0.6667, 0.6667, 0.3345], ["H", 0.8333, 0.0, 0.3345], ["H", 0.6667, 0.1667, 0.3345], ["H", 0.8333, 0.5, 0.3345], ["H", 0.0, 0.8333, 0.3345], ["H", 0.0, 0.3333, 0.3345], ["Si", 0.9953, 0.4995, 0.9971], ["Si", 0.1607, 0.8329, 0.9994], ["Si", 0.0011, 0.0041, 0.0021], ["Si", 0.1712, 0.3382, 0.0015], ["Si", 0.3301, 0.6685, 0.9991], ["Si", 0.3315, 0.1651, 0.9994], ["Si", 0.4985, 0.4998, 0.0009], ["Si", 0.6625, 0.8316, 0.9995], ["Si", 0.497, 0.9988, 0.998], ["Si", 0.6631, 0.3314, 0.9995], ["Si", 0.8305, 0.6641, 0.9992], ["Si", 0.8364, 0.1697, 0.9992], ["C", 0.1632, 0.6659, 0.0121], ["C", 0.3314, 0.9983, 0.0127], ["C", 0.1678, 0.169, 0.0145], ["C", 0.3349, 0.5052, 0.0138], ["C", 0.4978, 0.8335, 0.0128], ["C", 0.4976, 0.3329, 0.0135], ["C", 0.6659, 0.6674, 0.0129], ["C", 0.8299, 0.9996, 0.0129], ["C", 0.6661, 0.1647, 0.0121], ["C", 0.8309, 0.4992, 0.0131], ["C", 0.9956, 0.833, 0.0134], ["C", 0.0003, 0.3354, 0.0127], ["Si", 0.1659, 0.6662, 0.0531], ["Si", 0.3333, 0.9996, 0.0533], ["Si", 0.1673, 0.1671, 0.0543], ["Si", 0.3336, 0.5013, 0.0541], ["Si", 0.4994, 0.8334, 0.0535], ["Si", 0.4996, 0.3332, 0.0538], ["Si", 0.6668, 0.6669, 0.0537], ["Si", 0.8321, 0.9999, 0.0538], ["Si", 0.6666, 0.1661, 0.0532], ["Si", 0.8332, 0.4999, 0.0534], ["Si", 0.9992, 0.8328, 0.0539], ["Si", 0.9996, 0.3339, 0.0535], ["C", 0.1667, 0.5, 0.0672], ["C", 0.3333, 0.8333, 0.0672], ["C", 0.1667, 1.0, 0.0672], ["C", 0.3333, 0.3333, 0.0672], ["C", 0.5, 0.6667, 0.0672], ["C", 0.5, 0.1667, 0.0672], ["C", 0.6667, 0.5, 0.0672], ["C", 0.8333, 0.8333, 0.0672], ["C", 0.6667, 1.0, 0.0672], ["C", 0.8333, 0.3333, 0.0672], ["C", 0.0, 0.6667, 0.0672], ["C", 0.0, 0.1667, 0.0672], ["Si", 0.1667, 0.5, 0.1077], ["Si", 0.3333, 0.8333, 0.1077], ["Si", 0.1667, 1.0, 0.1077], ["Si", 0.3333, 0.3333, 0.1077], ["Si", 0.5, 0.6667, 0.1077], ["Si", 0.5, 0.1667, 0.1077], ["Si", 0.6667, 0.5, 0.1077], ["Si", 0.8333, 0.8333, 0.1077], ["Si", 0.6667, 1.0, 0.1077], ["Si", 0.8333, 0.3333, 0.1077], ["Si", 0.0, 0.6667, 0.1077], ["Si", 0.0, 0.1667, 0.1077], ["C", 0.1667, 0.6667, 0.1212], ["C", 0.3333, 0.0, 0.1212], ["C", 0.1667, 0.1667, 0.1212], ["C", 0.3333, 0.5, 0.1212], ["C", 0.5, 0.8333, 0.1212], ["C", 0.5, 0.3333, 0.1212], ["C", 0.6667, 0.6667, 0.1212], ["C", 0.8333, 0.0, 0.1212], ["C", 0.6667, 0.1667, 0.1212], ["C", 0.8333, 0.5, 0.1212], ["C", 0.0, 0.8333, 0.1212], ["C", 0.0, 0.3333, 0.1212], ["Si", 0.1667, 0.6667, 0.1616], ["Si", 0.3333, 0.0, 0.1616], ["Si", 0.1667, 0.1667, 0.1616], ["Si", 0.3333, 0.5, 0.1616], ["Si", 0.5, 0.8333, 0.1616], ["Si", 0.5, 0.3333, 0.1616], ["Si", 0.6667, 0.6667, 0.1616], ["Si", 0.8333, 0.0, 0.1616], ["Si", 0.6667, 0.1667, 0.1616], ["Si", 0.8333, 0.5, 0.1616], ["Si", 0.0, 0.8333, 0.1616], ["Si", 0.0, 0.3333, 0.1616], ["C", 1.0, 0.5, 0.175], ["C", 0.1667, 0.8333, 0.175], ["C", 0.0, 0.0, 0.175], ["C", 0.1667, 0.3333, 0.175], ["C", 0.3333, 0.6667, 0.175], ["C", 0.3333, 0.1667, 0.175], ["C", 0.5, 0.5, 0.175], ["C", 0.6667, 0.8333, 0.175], ["C", 0.5, 1.0, 0.175], ["C", 0.6667, 0.3333, 0.175], ["C", 0.8333, 0.6667, 0.175], ["C", 0.8333, 0.1667, 0.175], ["Si", 1.0, 0.5, 0.2155], ["Si", 0.1667, 0.8333, 0.2155], ["Si", 0.0, 0.0, 0.2155], ["Si", 0.1667, 0.3333, 0.2155], ["Si", 0.3333, 0.6667, 0.2155], ["Si", 0.3333, 0.1667, 0.2155], ["Si", 0.5, 0.5, 0.2155], ["Si", 0.6667, 0.8333, 0.2155], ["Si", 0.5, 1.0, 0.2155], ["Si", 0.6667, 0.3333, 0.2155], ["Si", 0.8333, 0.6667, 0.2155], ["Si", 0.8333, 0.1667, 0.2155], ["C", 0.1667, 0.6667, 0.229], ["C", 0.3333, 0.0, 0.229], ["C", 0.1667, 0.1667, 0.229], ["C", 0.3333, 0.5, 0.229], ["C", 0.5, 0.8333, 0.229], ["C", 0.5, 0.3333, 0.229], ["C", 0.6667, 0.6667, 0.229], ["C", 0.8333, 0.0, 0.229], ["C", 0.6667, 0.1667, 0.229], ["C", 0.8333, 0.5, 0.229], ["C", 0.0, 0.8333, 0.229], ["C", 0.0, 0.3333, 0.229], ["H", 0.1667, 0.6667, 0.2519], ["H", 0.3333, 0.0, 0.2519], ["H", 0.1667, 0.1667, 0.2519], ["H", 0.3333, 0.5, 0.2519], ["H", 0.5, 0.8333, 0.2519], ["H", 0.5, 0.3333, 0.2519], ["H", 0.6667, 0.6667, 0.2519], ["H", 0.8333, 0.0, 0.2519], ["H", 0.6667, 0.1667, 0.2519], ["H", 0.8333, 0.5, 0.2519], ["H", 0.0, 0.8333, 0.2519], ["H", 0.0, 0.3333, 0.2519], ["O", 0.4671, 0.5929, 0.9093], ["O", 0.1302, 0.9157, 0.8367], ["O", 0.8654, 0.1785, 0.6203], ["Ho", 0.2946, 0.8408, 0.9321], ["O", 0.8129, 0.1598, 0.7382], ["O", 0.9055, 0.2837, 0.888], ["O", 0.6546, 0.3254, 0.9652], ["Ho", 0.4716, 0.3371, 0.6518], ["O", 0.6177, 0.5386, 0.6766], ["O", 0.0862, 0.3822, 0.7378], ["O", 0.9706, 0.3455, 0.8138], ["O", 0.1774, 0.6675, 0.8873], ["Ho", 0.7692, 0.4834, 0.7186], ["O", 0.2025, 0.6308, 0.7731], ["O", 0.1435, 0.8309, 0.9648], ["O", 0.6589, 0.7963, 0.6743], ["O", 0.8274, 0.6754, 0.6245], ["O", 0.3433, 0.6778, 0.6203], ["O", 0.5123, 0.5187, 0.6213], ["Ho", 0.2075, 0.4486, 0.7997], ["O", 0.0072, 0.0204, 0.967], ["Ho", 0.6372, 0.5691, 0.8827], ["Ho", 0.0635, 0.7803, 0.8734], ["O", 0.5206, 0.0063, 0.6223], ["O", 0.5533, 0.7691, 0.7873], ["Ho", 0.6814, 0.2025, 0.7674], ["Ga", 0.9895, 0.1785, 0.7529], ["O", 0.8511, 0.9723, 0.9155], ["O", 0.4873, 0.8785, 0.9066], ["Ga", 0.4795, 0.3281, 0.8194], ["Ga", 0.6062, 0.6625, 0.7059], ["O", 0.0005, 0.6178, 0.8331], ["Ho", 0.0668, 0.8758, 0.7284], ["O", 0.3364, 0.6751, 0.963], ["Ga", 0.6731, 0.679, 0.6438], ["O", 0.8279, 0.6614, 0.9637], ["Ho", 0.7591, 0.2461, 0.6523], ["O", 0.1663, 0.2454, 0.7743], ["Ga", 0.0345, 0.189, 0.9487], ["O", 0.4107, 0.1313, 0.6712], ["O", 0.9516, 0.2152, 0.6745], ["Ho", 0.0366, 0.4628, 0.8599], ["Ho", 0.0896, 0.044, 0.8068], ["O", 0.4943, 0.9876, 0.9627], ["Ho", 0.4556, 0.0621, 0.7098], ["O", 0.1762, 0.553, 0.671], ["Ho", 0.494, 0.8554, 0.6564], ["O", 0.9619, 0.0133, 0.731], ["O", 0.3322, 0.1809, 0.6188], ["Ho", 0.4113, 0.7498, 0.7407], ["O", 0.5763, 0.6939, 0.8511], ["O", 0.8545, 0.1682, 0.963], ["O", 0.0441, 0.8557, 0.7769], ["Ga", 0.0435, 0.5258, 0.7481], ["O", 0.1685, 0.3508, 0.619], ["O", 0.1491, 0.2237, 0.9163], ["O", 0.98, 0.4952, 0.9626], ["Ho", 0.1949, 0.0163, 0.652], ["Ho", 0.7767, 0.8293, 0.7644], ["Ga", 0.866, 0.1467, 0.8167], ["O", 0.0552, 0.8493, 0.6813], ["O", 0.637, 0.0626, 0.6802], ["Ho", 0.9672, 0.8532, 0.936], ["O", 0.0085, 0.5044, 0.6215], ["O", 0.4257, 0.4603, 0.802], ["O", 0.7455, 0.6779, 0.7992], ["O", 0.6355, 0.8321, 0.7297], ["Ho", 0.7992, 0.473, 0.9359], ["O", 0.7664, 0.6796, 0.7285], ["Ho", 0.8013, 0.5161, 0.8063], ["O", 0.2162, 0.2447, 0.6665], ["Ho", 0.7947, 0.0188, 0.7019], ["O", 0.3302, 0.1647, 0.9649], ["O", 0.2416, 0.5068, 0.8445], ["O", 0.0198, 0.0282, 0.6228], ["Ho", 0.9795, 0.1355, 0.8852], ["Ga", 0.1824, 0.5183, 0.6339], ["Ho", 0.1911, 0.3931, 0.6971], ["O", 0.9723, 0.0975, 0.8399], ["O", 0.2782, 0.068, 0.7338], ["Ga", 0.521, 0.9152, 0.8015], ["O", 0.6761, 0.0946, 0.8109], ["Ga", 0.0379, 0.1902, 0.6427], ["O", 0.1588, 0.9149, 0.9097], ["Ho", 0.6739, 0.0012, 0.9335], ["O", 0.8306, 0.442, 0.6772], ["O", 0.3771, 0.8275, 0.8278], ["Ho", 0.1764, 0.7931, 0.8059], ["Ho", 0.3975, 0.7132, 0.8706], ["O", 0.5801, 0.2742, 0.7323], ["O", 0.4088, 0.5483, 0.7177], ["O", 0.0252, 0.636, 0.7196], ["Ho", 0.3799, 0.3241, 0.9339], ["O", 0.6521, 0.3311, 0.6226], ["O", 0.8904, 0.0491, 0.7852], ["Ho", 0.0183, 0.6442, 0.6649], ["O", 0.3286, 0.161, 0.8054], ["O", 0.4771, 0.9673, 0.765], ["Ga", 0.5707, 0.6443, 0.8141], ["O", 0.381, 0.8325, 0.7008], ["O", 0.8608, 0.6685, 0.9004], ["Ga", 0.4846, 0.6555, 0.9461], ["O", 0.5956, 0.3332, 0.7886], ["O", 0.8593, 0.4521, 0.7632], ["O", 0.6482, 0.8216, 0.9631], ["O", 0.6283, 0.443, 0.843], ["O", 0.1645, 0.8292, 0.624], ["O", 0.5837, 0.3947, 0.9112], ["Ho", 0.3831, 0.2555, 0.7612], ["O", 0.1844, 0.343, 0.9666], ["O", 0.4935, 0.5061, 0.9654], ["O", 0.6544, 0.8225, 0.6214]]}, "structure_after_r2scan": {"lattice_angstrom": [[9.228, 5.328, 0.0], [-9.228, 5.328, 0.0], [0.0, 0.0, 46.737]], "sites_fractional": [["Si", 0.9996, 0.5008, 0.5855], ["Si", 0.169, 0.8327, 0.5887], ["Si", 0.0026, 0.0018, 0.5874], ["Si", 0.1686, 0.335, 0.5836], ["Si", 0.3383, 0.6716, 0.5851], ["Si", 0.3336, 0.1663, 0.5852], ["Si", 0.5025, 0.5021, 0.5862], ["Si", 0.6661, 0.8314, 0.5869], ["Si", 0.5067, 0.0026, 0.5884], ["Si", 0.6635, 0.3319, 0.5878], ["Si", 0.8339, 0.6676, 0.5888], ["Si", 0.8395, 0.168, 0.5859], ["C", 0.1682, 0.6676, 0.5732], ["C", 0.3363, 0.9989, 0.5741], ["C", 0.1663, 0.1669, 0.5723], ["C", 0.3362, 0.5027, 0.5727], ["C", 0.5031, 0.8362, 0.573], ["C", 0.5005, 0.3345, 0.5729], ["C", 0.6695, 0.6674, 0.5732], ["C", 0.8347, 0.9986, 0.5737], ["C", 0.6709, 0.169, 0.5739], ["C", 0.8323, 0.5006, 0.5744], ["C", 0.0018, 0.8339, 0.5749], ["C", 0.0019, 0.3357, 0.5719], ["Si", 0.167, 0.6673, 0.5326], ["Si", 0.334, 0.9991, 0.5332], ["Si", 0.166, 0.1661, 0.5322], ["Si", 0.3341, 0.5005, 0.5322], ["Si", 0.5005, 0.8342, 0.5326], ["Si", 0.5005, 0.3337, 0.5326], ["Si", 0.6676, 0.6668, 0.5328], ["Si", 0.8334, 0.9992, 0.5329], ["Si", 0.6671, 0.167, 0.5331], ["Si", 0.8326, 0.5001, 0.5331], ["Si", 0.0001, 0.8333, 0.5335], ["Si", 0.9998, 0.3337, 0.5319], ["C", 0.1667, 0.5, 0.5191], ["C", 0.3333, 0.8333, 0.5191], ["C", 0.1667, 1.0, 0.5191], ["C", 0.3333, 0.3333, 0.5191], ["C", 0.5, 0.6667, 0.5191], ["C", 0.5, 0.1667, 0.5191], ["C", 0.6667, 0.5, 0.5191], ["C", 0.8333, 0.8333, 0.5191], ["C", 0.6667, 1.0, 0.5191], ["C", 0.8333, 0.3333, 0.5191], ["C", 0.0, 0.6667, 0.5191], ["C", 0.0, 0.1667, 0.5191], ["Si", 0.1667, 0.5, 0.4786], ["Si", 0.3333, 0.8333, 0.4786], ["Si", 0.1667, 1.0, 0.4786], ["Si", 0.3333, 0.3333, 0.4786], ["Si", 0.5, 0.6667, 0.4786], ["Si", 0.5, 0.1667, 0.4786], ["Si", 0.6667, 0.5, 0.4786], ["Si", 0.8333, 0.8333, 0.4786], ["Si", 0.6667, 1.0, 0.4786], ["Si", 0.8333, 0.3333, 0.4786], ["Si", 0.0, 0.6667, 0.4786], ["Si", 0.0, 0.1667, 0.4786], ["C", 0.1667, 0.6667, 0.4651], ["C", 0.3333, 0.0, 0.4651], ["C", 0.1667, 0.1667, 0.4651], ["C", 0.3333, 0.5, 0.4651], ["C", 0.5, 0.8333, 0.4651], ["C", 0.5, 0.3333, 0.4651], ["C", 0.6667, 0.6667, 0.4651], ["C", 0.8333, 0.0, 0.4651], ["C", 0.6667, 0.1667, 0.4651], ["C", 0.8333, 0.5, 0.4651], ["C", 0.0, 0.8333, 0.4651], ["C", 0.0, 0.3333, 0.4651], ["Si", 0.1667, 0.6667, 0.4247], ["Si", 0.3333, 0.0, 0.4247], ["Si", 0.1667, 0.1667, 0.4247], ["Si", 0.3333, 0.5, 0.4247], ["Si", 0.5, 0.8333, 0.4247], ["Si", 0.5, 0.3333, 0.4247], ["Si", 0.6667, 0.6667, 0.4247], ["Si", 0.8333, 0.0, 0.4247], ["Si", 0.6667, 0.1667, 0.4247], ["Si", 0.8333, 0.5, 0.4247], ["Si", 0.0, 0.8333, 0.4247], ["Si", 0.0, 0.3333, 0.4247], ["C", 1.0, 0.5, 0.4114], ["C", 0.1667, 0.8333, 0.4114], ["C", 0.0, 0.0, 0.4114], ["C", 0.1667, 0.3333, 0.4114], ["C", 0.3333, 0.6667, 0.4114], ["C", 0.3333, 0.1667, 0.4114], ["C", 0.5, 0.5, 0.4114], ["C", 0.6667, 0.8333, 0.4114], ["C", 0.5, 1.0, 0.4114], ["C", 0.6667, 0.3333, 0.4114], ["C", 0.8333, 0.6667, 0.4114], ["C", 0.8333, 0.1667, 0.4114], ["Si", 1.0, 0.5, 0.3709], ["Si", 0.1667, 0.8333, 0.3709], ["Si", 0.0, 0.0, 0.3709], ["Si", 0.1667, 0.3333, 0.3709], ["Si", 0.3333, 0.6667, 0.3709], ["Si", 0.3333, 0.1667, 0.3709], ["Si", 0.5, 0.5, 0.3709], ["Si", 0.6667, 0.8333, 0.3709], ["Si", 0.5, 1.0, 0.3709], ["Si", 0.6667, 0.3333, 0.3709], ["Si", 0.8333, 0.6667, 0.3709], ["Si", 0.8333, 0.1667, 0.3709], ["C", 0.1667, 0.6667, 0.3574], ["C", 0.3333, 0.0, 0.3574], ["C", 0.1667, 0.1667, 0.3574], ["C", 0.3333, 0.5, 0.3574], ["C", 0.5, 0.8333, 0.3574], ["C", 0.5, 0.3333, 0.3574], ["C", 0.6667, 0.6667, 0.3574], ["C", 0.8333, 0.0, 0.3574], ["C", 0.6667, 0.1667, 0.3574], ["C", 0.8333, 0.5, 0.3574], ["C", 0.0, 0.8333, 0.3574], ["C", 0.0, 0.3333, 0.3574], ["H", 0.1667, 0.6667, 0.3345], ["H", 0.3333, 0.0, 0.3345], ["H", 0.1667, 0.1667, 0.3345], ["H", 0.3333, 0.5, 0.3345], ["H", 0.5, 0.8333, 0.3345], ["H", 0.5, 0.3333, 0.3345], ["H", 0.6667, 0.6667, 0.3345], ["H", 0.8333, 0.0, 0.3345], ["H", 0.6667, 0.1667, 0.3345], ["H", 0.8333, 0.5, 0.3345], ["H", 0.0, 0.8333, 0.3345], ["H", 0.0, 0.3333, 0.3345], ["Si", 0.9945, 0.4969, 0.9976], ["Si", 0.1612, 0.8312, 0.0004], ["Si", 1.0, 0.0001, 0.002], ["Si", 0.1695, 0.3354, 0.0011], ["Si", 0.3295, 0.6655, 0.9995], ["Si", 0.3311, 0.1641, 0.9993], ["Si", 0.4973, 0.4996, 0.0], ["Si", 0.6611, 0.8279, 0.9995], ["Si", 0.499, 0.9984, 0.9982], ["Si", 0.6616, 0.33, 0.0002], ["Si", 0.83, 0.6622, 0.9997], ["Si", 0.8363, 0.1665, 0.999], ["C", 0.1628, 0.6639, 0.0124], ["C", 0.3325, 0.9977, 0.0127], ["C", 0.1663, 0.1665, 0.0142], ["C", 0.3333, 0.5022, 0.0137], ["C", 0.4974, 0.8317, 0.0128], ["C", 0.4964, 0.3326, 0.0134], ["C", 0.665, 0.665, 0.0129], ["C", 0.8293, 0.9968, 0.0128], ["C", 0.6669, 0.1639, 0.0121], ["C", 0.8304, 0.4975, 0.0133], ["C", 0.9957, 0.831, 0.0137], ["C", 0.9997, 0.3331, 0.0126], ["Si", 0.1659, 0.6657, 0.0533], ["Si", 0.3336, 0.9996, 0.0533], ["Si", 0.167, 0.1668, 0.0541], ["Si", 0.3333, 0.5005, 0.0539], ["Si", 0.4994, 0.8331, 0.0535], ["Si", 0.4992, 0.3334, 0.0536], ["Si", 0.6664, 0.6662, 0.0536], ["Si", 0.8319, 0.9993, 0.0537], ["Si", 0.6669, 0.1658, 0.0532], ["Si", 0.833, 0.4997, 0.0535], ["Si", 0.999, 0.8325, 0.054], ["Si", 0.9994, 0.3334, 0.0534], ["C", 0.1667, 0.5, 0.0672], ["C", 0.3333, 0.8333, 0.0672], ["C", 0.1667, 1.0, 0.0672], ["C", 0.3333, 0.3333, 0.0672], ["C", 0.5, 0.6667, 0.0672], ["C", 0.5, 0.1667, 0.0672], ["C", 0.6667, 0.5, 0.0672], ["C", 0.8333, 0.8333, 0.0672], ["C", 0.6667, 1.0, 0.0672], ["C", 0.8333, 0.3333, 0.0672], ["C", 0.0, 0.6667, 0.0672], ["C", 0.0, 0.1667, 0.0672], ["Si", 0.1667, 0.5, 0.1077], ["Si", 0.3333, 0.8333, 0.1077], ["Si", 0.1667, 1.0, 0.1077], ["Si", 0.3333, 0.3333, 0.1077], ["Si", 0.5, 0.6667, 0.1077], ["Si", 0.5, 0.1667, 0.1077], ["Si", 0.6667, 0.5, 0.1077], ["Si", 0.8333, 0.8333, 0.1077], ["Si", 0.6667, 1.0, 0.1077], ["Si", 0.8333, 0.3333, 0.1077], ["Si", 0.0, 0.6667, 0.1077], ["Si", 0.0, 0.1667, 0.1077], ["C", 0.1667, 0.6667, 0.1212], ["C", 0.3333, 0.0, 0.1212], ["C", 0.1667, 0.1667, 0.1212], ["C", 0.3333, 0.5, 0.1212], ["C", 0.5, 0.8333, 0.1212], ["C", 0.5, 0.3333, 0.1212], ["C", 0.6667, 0.6667, 0.1212], ["C", 0.8333, 0.0, 0.1212], ["C", 0.6667, 0.1667, 0.1212], ["C", 0.8333, 0.5, 0.1212], ["C", 0.0, 0.8333, 0.1212], ["C", 0.0, 0.3333, 0.1212], ["Si", 0.1667, 0.6667, 0.1616], ["Si", 0.3333, 0.0, 0.1616], ["Si", 0.1667, 0.1667, 0.1616], ["Si", 0.3333, 0.5, 0.1616], ["Si", 0.5, 0.8333, 0.1616], ["Si", 0.5, 0.3333, 0.1616], ["Si", 0.6667, 0.6667, 0.1616], ["Si", 0.8333, 0.0, 0.1616], ["Si", 0.6667, 0.1667, 0.1616], ["Si", 0.8333, 0.5, 0.1616], ["Si", 0.0, 0.8333, 0.1616], ["Si", 0.0, 0.3333, 0.1616], ["C", 1.0, 0.5, 0.175], ["C", 0.1667, 0.8333, 0.175], ["C", 0.0, 0.0, 0.175], ["C", 0.1667, 0.3333, 0.175], ["C", 0.3333, 0.6667, 0.175], ["C", 0.3333, 0.1667, 0.175], ["C", 0.5, 0.5, 0.175], ["C", 0.6667, 0.8333, 0.175], ["C", 0.5, 1.0, 0.175], ["C", 0.6667, 0.3333, 0.175], ["C", 0.8333, 0.6667, 0.175], ["C", 0.8333, 0.1667, 0.175], ["Si", 1.0, 0.5, 0.2155], ["Si", 0.1667, 0.8333, 0.2155], ["Si", 0.0, 0.0, 0.2155], ["Si", 0.1667, 0.3333, 0.2155], ["Si", 0.3333, 0.6667, 0.2155], ["Si", 0.3333, 0.1667, 0.2155], ["Si", 0.5, 0.5, 0.2155], ["Si", 0.6667, 0.8333, 0.2155], ["Si", 0.5, 1.0, 0.2155], ["Si", 0.6667, 0.3333, 0.2155], ["Si", 0.8333, 0.6667, 0.2155], ["Si", 0.8333, 0.1667, 0.2155], ["C", 0.1667, 0.6667, 0.229], ["C", 0.3333, 0.0, 0.229], ["C", 0.1667, 0.1667, 0.229], ["C", 0.3333, 0.5, 0.229], ["C", 0.5, 0.8333, 0.229], ["C", 0.5, 0.3333, 0.229], ["C", 0.6667, 0.6667, 0.229], ["C", 0.8333, 0.0, 0.229], ["C", 0.6667, 0.1667, 0.229], ["C", 0.8333, 0.5, 0.229], ["C", 0.0, 0.8333, 0.229], ["C", 0.0, 0.3333, 0.229], ["H", 0.1667, 0.6667, 0.2519], ["H", 0.3333, 0.0, 0.2519], ["H", 0.1667, 0.1667, 0.2519], ["H", 0.3333, 0.5, 0.2519], ["H", 0.5, 0.8333, 0.2519], ["H", 0.5, 0.3333, 0.2519], ["H", 0.6667, 0.6667, 0.2519], ["H", 0.8333, 0.0, 0.2519], ["H", 0.6667, 0.1667, 0.2519], ["H", 0.8333, 0.5, 0.2519], ["H", 0.0, 0.8333, 0.2519], ["H", 0.0, 0.3333, 0.2519], ["O", 0.4535, 0.556, 0.908], ["O", 0.1179, 0.8593, 0.8373], ["O", 0.8654, 0.176, 0.6208], ["Ho", 0.3067, 0.8402, 0.9364], ["O", 0.8131, 0.1181, 0.7397], ["O", 0.9037, 0.2325, 0.8831], ["O", 0.6504, 0.3231, 0.9659], ["Ho", 0.4653, 0.3217, 0.6511], ["O", 0.6129, 0.5204, 0.6752], ["O", 0.0857, 0.3451, 0.74], ["O", 0.9802, 0.2906, 0.8111], ["O", 0.1602, 0.6094, 0.8821], ["Ho", 0.7631, 0.4479, 0.7199], ["O", 0.1996, 0.5929, 0.7727], ["O", 0.146, 0.8282, 0.9656], ["O", 0.653, 0.7767, 0.6742], ["O", 0.8268, 0.6653, 0.6247], ["O", 0.3391, 0.6706, 0.6211], ["O", 0.5072, 0.5085, 0.6216], ["Ho", 0.2073, 0.4029, 0.7953], ["O", 0.0047, 0.0089, 0.9667], ["Ho", 0.6337, 0.5442, 0.8826], ["Ho", 0.0534, 0.7294, 0.8744], ["O", 0.5279, 0.0038, 0.6231], ["O", 0.5408, 0.7287, 0.7862], ["Ho", 0.6827, 0.1643, 0.7684], ["Ga", 0.9888, 0.1313, 0.7529], ["O", 0.8484, 0.9454, 0.9158], ["O", 0.4816, 0.819, 0.913], ["Ga", 0.4752, 0.2909, 0.821], ["Ga", 0.5942, 0.6333, 0.7049], ["O", 0.9818, 0.5621, 0.8318], ["Ho", 0.066, 0.8379, 0.7288], ["O", 0.3323, 0.6709, 0.9634], ["Ga", 0.6684, 0.664, 0.6431], ["O", 0.8298, 0.6589, 0.9641], ["Ho", 0.7384, 0.218, 0.6515], ["O", 0.1675, 0.1948, 0.7727], ["Ga", 0.0368, 0.1794, 0.9486], ["O", 0.409, 0.1174, 0.6714], ["O", 0.9449, 0.1885, 0.6756], ["Ho", 0.0313, 0.4122, 0.8551], ["Ho", 0.085, 0.99, 0.8071], ["O", 0.5013, 0.9888, 0.9626], ["Ho", 0.4532, 0.0385, 0.7085], ["O", 0.1549, 0.527, 0.6714], ["Ho", 0.4949, 0.8402, 0.6555], ["O", 0.9499, 0.9631, 0.7304], ["O", 0.3253, 0.1661, 0.6194], ["Ho", 0.4038, 0.7245, 0.7394], ["O", 0.565, 0.657, 0.8501], ["O", 0.8539, 0.1585, 0.9626], ["O", 0.053, 0.8101, 0.7775], ["Ga", 0.0363, 0.487, 0.7491], ["O", 0.1662, 0.3434, 0.6197], ["O", 0.1477, 0.1993, 0.9166], ["O", 0.9776, 0.4911, 0.9631], ["Ho", 0.1894, 0.0002, 0.6526], ["Ho", 0.7598, 0.7903, 0.7628], ["Ga", 0.8658, 0.0936, 0.8164], ["O", 0.0559, 0.8237, 0.6817], ["O", 0.634, 0.0396, 0.6808], ["Ho", 0.9753, 0.8409, 0.9362], ["O", 0.0075, 0.5016, 0.6212], ["O", 0.4255, 0.4192, 0.8003], ["O", 0.7385, 0.6467, 0.7985], ["O", 0.6262, 0.8033, 0.729], ["Ho", 0.7963, 0.4698, 0.9377], ["O", 0.7388, 0.63, 0.7295], ["Ho", 0.7884, 0.4828, 0.8056], ["O", 0.2133, 0.2302, 0.667], ["Ho", 0.7907, 0.9909, 0.7013], ["O", 0.3293, 0.1635, 0.9649], ["O", 0.2424, 0.4719, 0.8401], ["O", 0.0171, 0.0176, 0.6233], ["Ho", 0.9832, 0.0935, 0.8846], ["Ga", 0.1777, 0.5101, 0.6341], ["Ho", 0.1785, 0.3711, 0.6969], ["O", 0.9642, 0.0368, 0.8401], ["O", 0.2748, 0.0252, 0.7344], ["Ga", 0.514, 0.8773, 0.8016], ["O", 0.6791, 0.0501, 0.8106], ["Ga", 0.0346, 0.1793, 0.6428], ["O", 0.157, 0.8738, 0.9089], ["Ho", 0.6829, 0.9876, 0.9337], ["O", 0.8157, 0.4122, 0.6774], ["O", 0.375, 0.7941, 0.8289], ["Ho", 0.1664, 0.7366, 0.8073], ["Ho", 0.3822, 0.6656, 0.8696], ["O", 0.5783, 0.237, 0.7345], ["O", 0.395, 0.5288, 0.7154], ["O", 0.0117, 0.5975, 0.7213], ["Ho", 0.3814, 0.3255, 0.9342], ["O", 0.6474, 0.322, 0.6228], ["O", 0.893, 0.9997, 0.7849], ["Ho", 0.9965, 0.6164, 0.6631], ["O", 0.3202, 0.1234, 0.8092], ["O", 0.475, 0.9369, 0.7657], ["Ga", 0.5605, 0.6065, 0.8131], ["O", 0.3783, 0.8112, 0.6999], ["O", 0.8548, 0.6478, 0.9012], ["Ga", 0.4777, 0.6591, 0.9422], ["O", 0.5906, 0.2821, 0.7916], ["O", 0.8517, 0.4122, 0.7644], ["O", 0.6458, 0.8162, 0.9633], ["O", 0.6229, 0.415, 0.8438], ["O", 0.1647, 0.8254, 0.6238], ["O", 0.5807, 0.3761, 0.9117], ["Ho", 0.3795, 0.2013, 0.7638], ["O", 0.1812, 0.3379, 0.9661], ["O", 0.4907, 0.5102, 0.9645], ["O", 0.6525, 0.814, 0.6218]]}, "definitions": "The barrier for holes is the channel's valence edge less the insulator's, and that for electrons is the insulator's conduction edge less the channel's. By our own rule, the glass's valence edge passes over one filled level for every 20 anions, which in oxides usually puts it 0.2 to 0.7 eV under the highest, and with nitrogen can put it further. Its conduction edge passes over up to as many empty levels that are spread over fewer than ten atoms.", "run_times": ["r²SCAN and HSE06 on the channel's crystal in our DFT code (8 atoms): 8 s on 16 vCPUs (Intel Xeon).", "melt, quench and vibrations of the glass with PET-MAD, 6 runs (100 atoms): 2,254 to 2,942 s each on 4 vCPUs (AMD EPYC).", "r²SCAN relaxation of the glass in our DFT code, 6 runs (100 atoms): 134 to 312 s each on 16 vCPUs (AMD EPYC, Intel Xeon).", "levels of the glass in our DFT code, once with HSE06 and twice with dielectric-dependent PBE0, 6 runs (100 atoms): 242 to 301 s each on 16 vCPUs (AMD EPYC).", "melt and quench of the insulator on the channel with PET-MAD, 10 runs (280 atoms): 813 to 2,110 s each on 16 vCPUs (AMD EPYC, Intel Xeon).", "r²SCAN relaxation of the stack in our DFT code, 10 runs (376 atoms): 216 to 503 s each on 16 vCPUs (AMD EPYC, Intel Xeon)."]}